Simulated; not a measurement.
{"fragment": "HBr", "formula": "HBr", "covered_by": "Br*, 4 in the cell, or 3.6 a nm²", "face": "Mo(110)", "about": "Part of a network of reactions for the thermal atomic layer deposition of Mo on itself. The slab was cut from the crystal at rev-vdW-DF2's lattice (a = 3.149 Å), and is 6.7 Å thick, with its lowest 50% of atoms held. In rev-vdW-DF2's tests of this slab with Cl, CO and an adatom, a finer k-mesh than the energies' moved an energy of adsorption by up to 0.03 eV (1.5%), a wider cell (where the site was the same) by 0.02 eV (0.8%), and more held layers by 0.02 eV (0.9%), where the percentages are of those energies' mean size. ", "method": "Plane-wave PAW DFT in our DFT code. rev-vdW-DF2 made the structures and vibrations, from starts that learned potentials proposed, and r²SCAN+rVV10, optB88-vdW and RPBE are single points on those structures. optB88-vdW is close kin to rev-vdW-DF2, so their agreement shows little. RPBE has no dispersion, so it binds large fragments too weakly, to the slab and to each other. A star marks what is adsorbed. Energies are electronic, with no zero-point energy unless they say so. PET-MAD ran with D3 dispersion. The slab is Mo64, with its lowest 32 atoms held, in a cell of 1.12 nm² by 25 Å, with a dipole correction. Its k-mesh is 2×2 shifted for structures and 3×3 for energies, which are extrapolated from a Gaussian smearing of 0.2 eV. Each energy had a search for lower electronic states. rev-vdW-DF2's also tested for a magnet, and the other methods have spin only where it found one. In a bond or a structure the slab's atoms are marked (s) and the layer's (l), and z is from the slab's highest atom under the layer alone. Atoms count as bonded within 1.22 times the sum of their covalent radii plus 0.1 Å, and hollows of different stacking aren't told apart. Wavenumbers are with the slab held still, so by the reduced mass the stretch of a bond to one of its atoms is too low, by up to about half where that atom is much the lighter. The layer is held still too, so the stretch of a heavy atom's bond to one of its light atoms can be several times too low. The layer's copies are spectators, and whatever the equation names is added to them. Every structure has that same count, which stay whole on the slab but are arranged anew, and its energy is taken against the layer alone, as its own search arranged it, which needn't be the lowest way. What is added can squeeze the spectators into the rest of a small cell, which can cost more than on a wide face at this coverage. Only a metal atom that is added, bare or in a complex, may bond to spectators, and not if one of its ligands is their like. Any other bond to one counts as another species, and so as another step. Whether such a layer would form, or last at a process's temperature, isn't tested here.", "the_layer_alone_in_rev-vdW-DF2": {"copies_by_their_bonds": {"Br to 3 Mo": 4}}, "known_errors": ["Against 9 binding energies of H, O and small molecules on Ru, Rh and Ir, derived from measurements, the mean absolute error was 0.33 eV (29% of the mean size) in rev-vdW-DF2, 0.49 (43%) in r²SCAN+rVV10, 0.33 (29%) in optB88-vdW and 0.29 (25%) in RPBE. In rev-vdW-DF2, all of them were too strong. RPBE's error is mostly that of NH₃ and two alkanes, which it binds too weakly or not at all. In rev-vdW-DF2, 7 differences between them of over 0.2 eV (0.61 on average) were 25% off, and 100% had the right sign. So rev-vdW-DF2 missed our pass mark (0.2 eV and 25%, with differences under 50% off and 85% right in sign). Trends between faces are barely tested. No measured case had a halogen, a precursor or a large ligand, or was on Mo or a compound.", "That check is of clean faces. Among spectators only two values were checked, water's binding among O on Ru and CO's barrier to burning among O on Rh (with 0.44 of a layer, against the measured 0.5), and the mean absolute error was 0.18 eV (20% of the mean size) in rev-vdW-DF2, 0.33 (37%) in r²SCAN+rVV10, 0.18 (21%) in optB88-vdW and 0.27 (30%) in RPBE. These are too few for a pass.", "A lower arrangement may exist. A fragment that is no step's reactant has seldom had such a start.", "Of 161 random states and tops on covered faces, a search twice as long from another seed found one lower by over 0.1 eV for 29 (18%), by 1.12 eV at most, and only a higher one for 25. It found one for 1 of the 2 that had none.", "In 14 random cases with no spin in the narrower cells, VASP's r²SCAN+rVV10 gave the saddles' heights over their two ends within 0.008 eV of this program's on average (1.0% of their mean size), and 0.04 eV at worst."], "search": "The learned potential PET-MAD relaxed 56 starts, and then 32 changes to the lowest. Some were set aside, as it broke up (19 starts). Another learned potential relaxed the lowest again. DFT relaxed 5 of the proposed structures.", "reaction": "HBr(g) → HBr*", "its_energy_eV": {"covered": {"rev-vdW-DF2": -0.53, "r²SCAN+rVV10": -0.61, "optB88-vdW": -0.53, "RPBE": 0.13, "range": "0.74 eV, 164% of their mean size (0.08 eV without RPBE)", "signs": "differ, but only by RPBE's"}, "clean": {"rev-vdW-DF2": -0.52, "r²SCAN+rVV10": -0.58, "optB88-vdW": -0.5, "RPBE": 0.05}}, "rise_from_the_clean_face_eV": {"rev-vdW-DF2": -0.01, "r²SCAN+rVV10": -0.03, "optB88-vdW": -0.03, "RPBE": 0.08, "range": "0.11 eV, of values near zero (0.02 eV without RPBE)", "signs": "too near zero to tell"}, "in_rev-vdW-DF2": {"bonded": "Br to 2 Mo", "bonded_on_the_clean_face": "Br to 2 Mo", "bonds_to_the_slab_Å": {"Br1–Mo(s)": [2.73, 2.77]}, "own_bonds_Å": {"Br1–H2": 1.51}, "bader_charge_e": -0.08, "bader_charges_e": {"Br1": -0.17, "H2": 0.09}, "work_function_eV": {"the_layer_alone": 4.43, "with_it": 4.16}, "wavenumbers_cm-1": "56 63 104 347 424 1831", "to_the_nearest_spectators_Å": ["H2–Br(l) 3.07", "Br1–Br(l) 3.84", "Br1–Br(l) 4.04"], "structure_Å": "Br1 0.00 0.00 2.36; H2 -1.31 -0.43 2.97; Mo(s) 0.27 -1.28 -0.04; Mo(s) -0.63 1.23 -0.03; Br(l) -2.76 -2.98 2.08; Br(l) 2.44 2.95 2.07; Br(l) 2.68 -3.01 2.09"}, "run_times": ["a search for a fragment's layers with the learned potential PET-MAD (78 atoms): 1,186 s on 16 vCPUs (AMD EPYC).", "anneals by molecular dynamics, and relaxations with a learned potential, and not DFT (68 atoms): 87 s on one shared H100.", "relaxations with a learned potential, and not DFT, 2 runs (68 to 70 atoms): 1 to 2 s each on one shared H100.", "rev-vdW-DF2 relaxation of a slab in our DFT code, 10 runs (68 to 70 atoms): 43 to 170 s each on 16 vCPUs (AMD EPYC, Intel Xeon).", "rev-vdW-DF2 single point on a slab in our DFT code, with a search for lower electronic states, 4 runs (68 to 70 atoms): 142 to 1,004 s each on 16 vCPUs (AMD EPYC, Intel Xeon).", "a search for a fragment's poses with the learned potential PET-MAD (66 atoms): 82 s on 16 vCPUs (AMD EPYC).", "a search for a fragment's poses among spectators with the learned potential PET-MAD (70 atoms): 193 s on 16 vCPUs (Intel Xeon).", "r²SCAN+rVV10 single point on a slab in our DFT code, with a search for lower electronic states, 2 runs (68 to 70 atoms): 150 to 169 s each on 16 vCPUs (AMD EPYC).", "optB88-vdW single point on a slab in our DFT code, with a search for lower electronic states, 2 runs (68 to 70 atoms): 54 to 66 s each on 16 vCPUs (AMD EPYC, Intel Xeon).", "RPBE single point on a slab in our DFT code, with a search for lower electronic states, 2 runs (68 to 70 atoms): 46 to 52 s each on 16 vCPUs (AMD EPYC, Intel Xeon).", "rev-vdW-DF2 force constants of an adsorbate by finite differences in our DFT code (70 atoms): 232 s on 16 vCPUs (Intel Xeon)."]}